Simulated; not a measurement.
{"formula": "NiRu3Ir12", "space_group": "P4/mmm", "property": "magnetic moments under pressure", "method": {"name": "r²SCAN, from cells of slightly less and more volume with the shape and atoms relaxed, at 0 K", "program": "dft", "known_error": "In our tests of r²SCAN on three strongly magnetic metals, the net moment's fall with pressure was within 12% of the measured one in two of them, but three times too small in YFe₂, and in 29 crystals whose d ln m/d ln V was 1 or more, another meta-GGA found no magnetic order in half, and typically differed by a factor of two in the rest."}, "notes": ["The values leave out spin–orbit coupling.", "The remaining notes are on the crystal's structure and ground state.", "r²SCAN can give a metal moments that are too large, or that the real one lacks, and can choose the wrong order."], "values": {"log_moment_slope_with_log_volume": 6.83, "hydrostatic_bulk_modulus_GPa": 355}, "structure": {"cell": {"a": 3.813, "c": 15.285}, "sites": [["Ni", "1a", 0, 0, 0], ["Ru", "1b", 0, 0, 0.5], ["Ru", "2g", 0, 0, 0.2453], ["Ir", "1c", 0.5, 0.5, 0], ["Ir", "1d", 0.5, 0.5, 0.5], ["Ir", "2h", 0.5, 0.5, 0.2501], ["Ir", "4i", 0, 0.5, 0.1245], ["Ir", "4i", 0, 0.5, 0.3746]], "relaxed_in": "r²SCAN", "starting_structure": "a calculated one from the Alexandria database"}, "ground_state": {"method": "r²SCAN", "program": "dft", "energy_above_hull_meV_per_atom": 17, "magnetic_order": "antiferromagnetic"}, "notes_on_the_results": {"notes": ["With 2% less and more volume (steps of 0.02 in ln V), and the shape and atoms relaxed, in the same magnetic order, the pressure changes by +7.45 and −6.74 GPa, which is a bulk modulus of 355 GPa. Each 1% of volume changes a by 0.33% and c by 0.34%.", "The integral of the spin density's size, which is 0.06 μB per atom, changes by −14.39% when squeezed and by +12.94% when stretched, so d ln m/d ln V is 6.83."]}, "run_times": {"this_property": ["r²SCAN relaxation in a fixed cell, 6 runs (32 atoms, 200 k-points, spin-polarised): from 2.3 min (2 steps) to 5.8 min (3 steps) on 16 vCPUs (Intel Xeon), summing to 22 min."]}}